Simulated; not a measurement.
{"material": "amorphous AlN", "defect": "Au in place of Al", "method": "These results are calculated by density functional theory, in the hybrid HSE06 unless a key names another functional. The film is modelled by 6 periodic cells, with no surface, which were chosen from 12 for a low energy and a wide gap. First the learned potential PET-MAD-S 1.6 quenched them from the melt at about 100 K/ps, with springs to keep hot anions from pairing. r²SCAN then aged each by keeping whichever of over 100 local disturbances lowered it, and r²SCAN+rVV10 relaxed it to zero stress. Plain r²SCAN then relaxed its atoms once more. Each site is a random Al atom of a cell. The film only relaxes about the defect, and isn't melted or annealed with it, so an impurity that was there during growth may be bonded otherwise. Our plane-wave PAW DFT code relaxed each charge at fixed volume and spin, first in r²SCAN (500 eV) from distorted starts and from the neighbouring charges' structures, and then in HSE06 (450 eV) from the best of those, at the k-point (¼, ¼, ¼), with Γ too for the band edges. Spin–orbit coupling and zero-point motion are left out. Charged cells have Kumagai and Oba's correction, and vertical levels that of Gake et al., both in our own code, with the film's dielectric constants from perturbation theory in r²SCAN, at Γ in one to three of its cells.", "known_error": "In our tests, mostly on vacancies, H and main-group guests in oxides and nitrides, a site's thermodynamic level in HSE06 moved by 0.05 eV in VASP at the same structures (root mean square), by 0.2 in a cell four times as large, and by 0.2 with 60% more starts, which moved a mean of six sites by 0.1. Most hardly moved, and a few by 1 eV or more. Those starts moved HSE06's vertical levels by 0.4 eV, and formation energies in both HSE06 and r²SCAN by 0.2, apart from two sites in Si₃N₄. Where we compared them, HSE06's gaps of such cells lay from about 1.5 eV under measured ones (SiO₂ and AlN) to about 1 over (Nb₂O₅), so whether a level near an edge is in a real film's gap isn't settled.", "check_against_measurements": "We found no measured level of an identified defect in an amorphous nitride. In HSE06, eleven vertical levels in amorphous oxides were 0.9 eV from measured absorption, photoemission and detrapping energies (root mean square), which misses our bar of 0.6, though an absorption also has the attraction that these leave out. The error in a change was 1.2 eV, against 2.1 for predicting none. HSE06's thermodynamic levels in two silicate glasses failed against redox potentials in melts: under 80% of pairs were in order, and changes were worse than predicting none. A melt compensates each charge and these cells don't, and the errors follow the defect's charge, by about 1 eV for each unit.", "definitions": "A level is the Fermi level at which two relaxed charges are equal in energy, whatever barrier lies between them. A vertical level keeps the atoms of its first charge, and has no attraction between electron and hole. Each method's edges are its own highest filled and lowest empty levels of the same cell with nothing added. They can be tail states, and they and the film's own traps can lie on the miscoordinated atoms that a fast quench leaves. U is the level at which a charge gains an electron less that at which it loses one. It is given only at sites where every carrier is on or beside the defect, and the spin on the Au changes in both steps with no bond between anions made or broken, so its mean needn't be the difference of the mean levels. A carrier counts as spread if under about half of it lies in a sphere of 15 atoms' volume. So small a cell can't hold a shallow, hydrogen-like state. A state with no unpaired electron is spin-restricted. Each method has its own state of each charge, which is the lowest that it found, except that one with a spread carrier has to be 0.7 eV lower to count, and one with a carrier trapped elsewhere 0.5 eV. Charges that weren't tried can be lower, as the film itself can trap further carriers. A bond is any contact within 0.45 Å of the covalent radii's sum that no third atom bridges at over 80°. Formation energies have the Fermi level at the method's own valence edge, and exchange atoms with fcc Au and fcc Al. They leave out what the glass itself gained, where undoing the defect shows a gain. If the Au held all the change, its formal valence would be the charge plus 3. An atom's spin or share is that in its Voronoi cell.", "charges_tried": ["+1", "0", "−1", "−2"], "site": "5 of 6", "place_angstrom": [8.32, 9.63, 1.28], "bonds_of_the_Al_that_was_there_in_r2scan": "N at 1.91, N at 1.94, N at 1.96, N at 2.01 Å", "the_host_cells_atoms_by_number_of_bonds_in_r2scan": {"Al": {"3": 2, "4": 50, "5": 2}, "N": {"3": 3, "4": 48, "5": 3}}, "structure_before_relaxing_made_from_the_r2scan_host": {"lattice_angstrom": [[10.479, -0.015, 0.032], [-0.015, 10.631, 0.062], [0.032, 0.062, 10.522]], "positions_angstrom": {"Al1": [3.15, 1.69, 5.89], "Al2": [1.75, 6.84, 5.74], "Al3": [10.29, 4.78, 3.6], "Al4": [6.52, 10.63, 10.24], "Al5": [8.08, 7.09, 2.48], "Al6": [2.25, 2.77, 8.8], "Al7": [0.48, 4.71, 6.62], "Al8": [5.97, 8.87, 3.47], "Al9": [9.98, 8.97, 7.02], "Al10": [8.47, 1.55, 9.95], "Al11": [3.83, 9.45, 5.52], "Al12": [2.97, 8.74, 2.9], "Al13": [4.85, 1.46, 7.86], "Al14": [4.55, 6.6, 1.9], "Al15": [8.0, 0.51, 7.07], "Al16": [7.97, 5.59, 5.41], "Al17": [0.63, 9.84, 2.33], "Al18": [9.01, 6.24, 8.34], "Al19": [2.17, 10.35, 8.19], "Al20": [5.87, 0.84, 5.16], "Al21": [10.29, 8.22, 10.36], "Al22": [2.81, 4.69, 3.76], "Al23": [1.4, 5.69, 9.27], "Al24": [7.61, 2.98, 6.95], "Al25": [4.69, 9.55, 8.3], "Al26": [9.5, 5.53, 0.59], "Al27": [3.67, 4.59, 6.86], "Al28": [9.61, 3.19, 1.52], "Al29": [6.46, 1.45, 2.33], "Al30": [1.29, 6.65, 1.68], "Al31": [5.45, 3.51, 4.5], "Al32": [6.77, 8.62, 6.18], "Al33": [7.8, 8.93, 8.92], "Al34": [0.27, 1.67, 6.6], "Al35": [8.44, 10.18, 4.32], "Al36": [1.11, 10.14, 5.19], "Al37": [10.3, 7.6, 4.13], "Al38": [8.29, 2.49, 4.54], "Al39": [2.15, 4.25, 1.29], "Al40": [4.29, 5.2, 9.83], "Al41": [3.2, 1.28, 3.08], "Al42": [3.3, 7.14, 7.7], "Al43": [6.4, 7.1, 0.09], "Al44": [0.46, 1.57, 3.57], "Al45": [6.67, 4.56, 1.71], "Al46": [0.76, 0.87, 0.32], "Al47": [4.6, 3.0, 1.59], "Al48": [9.87, 3.48, 9.01], "Al49": [4.78, 6.69, 4.98], "Al50": [6.12, 6.61, 7.74], "Al51": [3.08, 8.1, 10.41], "Al52": [7.17, 4.3, 9.81], "Al53": [3.65, 0.27, 0.32], "N54": [0.52, 8.19, 5.66], "N55": [8.35, 9.56, 6.15], "N56": [5.46, 4.02, 0.19], "N57": [6.38, 1.46, 6.85], "N58": [1.44, 0.96, 2.08], "N59": [7.03, 8.83, 0.12], "N60": [2.55, 4.32, 9.96], "N61": [4.51, 6.86, 0.05], "N62": [4.45, 1.88, 4.63], "N63": [1.21, 5.18, 4.79], "N64": [0.7, 3.12, 7.72], "N65": [4.61, 1.12, 1.71], "N66": [10.1, 2.3, 10.51], "N67": [3.46, 7.63, 5.92], "N68": [1.12, 8.05, 2.85], "N69": [10.17, 9.85, 0.72], "N70": [7.52, 0.82, 0.94], "N71": [9.23, 7.23, 1.07], "N72": [8.23, 4.23, 0.87], "N73": [10.2, 10.42, 3.93], "N74": [2.76, 10.07, 4.18], "N75": [8.03, 3.07, 8.78], "N76": [2.99, 3.21, 2.56], "N77": [7.16, 3.85, 5.32], "N78": [7.3, 1.01, 3.95], "N79": [6.04, 3.28, 2.76], "N80": [4.96, 0.36, 9.4], "N81": [1.91, 5.82, 7.39], "N82": [6.17, 8.52, 7.93], "N83": [3.09, 8.7, 8.66], "N84": [1.46, 1.66, 5.15], "N85": [6.47, 6.35, 1.88], "N86": [8.98, 1.88, 6.21], "N87": [9.02, 6.21, 3.88], "N88": [6.53, 6.78, 5.82], "N89": [3.71, 0.08, 6.93], "N90": [3.1, 9.31, 1.16], "N91": [3.58, 2.82, 7.44], "N92": [2.9, 5.79, 2.19], "N93": [2.22, 0.99, 9.6], "N94": [9.24, 5.37, 6.74], "N95": [5.63, 9.62, 5.1], "N96": [1.43, 7.2, 10.4], "N97": [7.24, 6.08, 9.14], "N98": [9.44, 8.08, 8.59], "N99": [7.76, 8.91, 3.01], "N100": [4.2, 4.88, 5.02], "N101": [8.02, 0.14, 8.86], "N102": [0.66, 10.47, 7.12], "N103": [4.56, 7.74, 3.34], "N104": [0.38, 4.84, 1.72], "N105": [4.53, 5.74, 8.02], "N106": [10.12, 5.24, 9.42], "N107": [9.69, 2.97, 3.39], "Au108": [8.32, 9.63, 1.28]}}, "gap_in_hse06_ev": 3.39, "gap_in_r2scan_ev": 2.66, "levels": [{"charges": "+1/0", "above_valence_edge_in_hse06_ev": 0.3, "below_conduction_edge_in_hse06_ev": 3.09, "above_valence_edge_in_r2scan_ev": -0.05, "notes_on_hse06": ["Here the spin changes on the atoms beside the Au, and hardly on the Au itself."]}, {"charges": "0/−1", "above_valence_edge_in_hse06_ev": 1.16, "below_conduction_edge_in_hse06_ev": 2.23, "above_valence_edge_in_r2scan_ev": 0.5, "notes_on_hse06": ["Here a carrier lies mainly on the film's atoms beyond the defect's first neighbours at charge −1, in a trap that the film has anyway or that the defect made."]}, {"charges": "−1/−2", "above_valence_edge_in_hse06_ev": 1.08, "below_conduction_edge_in_hse06_ev": 2.31, "above_valence_edge_in_r2scan_ev": 0.61, "notes_on_hse06": ["Here a carrier lies mainly on the film's atoms beyond the defect's first neighbours at charge −1, in a trap that the film has anyway or that the defect made."]}, {"charges": "0/−2", "above_valence_edge_in_hse06_ev": 1.12, "below_conduction_edge_in_hse06_ev": 2.27, "above_valence_edge_in_r2scan_ev": 0.56}], "vertical_levels": [{"from_charge": "+1", "to_charge": "0", "above_valence_edge_in_hse06_ev": 1.29, "below_conduction_edge_in_hse06_ev": 2.1}, {"from_charge": "0", "to_charge": "−1", "above_valence_edge_in_hse06_ev": 2.69, "below_conduction_edge_in_hse06_ev": 0.7}], "states_in_hse06": [{"charge": "+1", "unpaired_electrons": 1, "carriers": "on or beside the defect", "lowest_of_the_charges_tried_at_fermi_levels": "below 0.30 eV", "formation_energy_in_r2scan_ev": 6.51, "correction_included_in_hse06_ev": 0.4, "bonds_of_the_added_Au": "N at 2.09, N at 2.17, N at 2.18, N at 2.19, N at 2.35 Å", "atoms_with_most_spin": [{"atom": "N59", "spin": 0.57, "from_the_added_atom_angstrom": 2.4, "bonds": "Al at 1.83, Al at 1.85, Al at 1.90, Au at 2.35 Å"}, {"atom": "Au108", "spin": 0.14}], "other_minima": [{"uncorrected_energy_over_this_in_hse06_ev": -0.23, "unpaired_electrons": 1, "carriers": "some trapped elsewhere in the film"}, {"uncorrected_energy_over_this_in_hse06_ev": -0.12, "unpaired_electrons": 1, "carriers": "some trapped elsewhere in the film"}, {"uncorrected_energy_over_this_in_hse06_ev": 0.33, "unpaired_electrons": 3, "carriers": "some trapped elsewhere in the film"}], "unpaired_electrons_tried_in_either_method": [1, 3], "starts": {"HSE06": 7, "r²SCAN": 18}, "largest_force_ev_per_angstrom": 0.012, "relaxed_positions_of_atoms_that_moved_over_0.15_angstrom": {"Al21": [10.39, 8.23, 10.23], "N59": [6.79, 8.76, -0.02], "N69": [10.46, 9.87, 0.5], "N71": [9.17, 7.43, 1.08], "N99": [7.63, 8.83, 3.15], "Au108": [8.57, 9.51, 1.33]}}, {"charge": "0", "unpaired_electrons": 0, "carriers": "on or beside the defect", "lowest_of_the_charges_tried_at_fermi_levels": "above 0.30 eV and below 1.12 eV", "formation_energy_in_r2scan_ev": 6.46, "bonds_of_the_added_Au": "N at 2.08, N at 2.13, N at 2.16, N at 2.20 Å", "other_minima": [{"uncorrected_energy_over_this_in_hse06_ev": 0.49, "unpaired_electrons": 2}], "unpaired_electrons_tried_in_either_method": [0, 2], "starts": {"HSE06": 2, "r²SCAN": 22}, "largest_force_ev_per_angstrom": 0.02, "relaxed_positions_of_atoms_that_moved_over_0.15_angstrom": {"Al21": [10.41, 8.25, 10.27], "Al37": [10.14, 7.75, 4.09], "N59": [6.75, 8.81, 0.06], "N69": [10.53, 9.85, 0.61], "N71": [9.14, 7.41, 1.05], "N99": [7.8, 8.65, 3.47], "Au108": [8.47, 9.46, 1.04]}}, {"charge": "−1", "unpaired_electrons": 1, "carriers": "some trapped elsewhere in the film", "formation_energy_in_r2scan_ev": 6.96, "correction_included_in_hse06_ev": 0.15, "bonds_of_the_added_Au": "N at 2.04, N at 2.11, Al at 2.44, Al at 2.56 Å", "atoms_with_most_spin": [{"atom": "N94", "spin": 0.61, "from_the_added_atom_angstrom": 6.6, "bonds": "Al at 1.90, Al at 1.91, Al at 1.93 Å"}, {"atom": "N75", "spin": 0.33, "from_the_added_atom_angstrom": 6.0, "bonds": "Al at 1.78, Al at 1.80, Al at 1.87 Å"}], "other_minima": [{"uncorrected_energy_over_this_in_hse06_ev": 0.69, "unpaired_electrons": 1, "carriers": "on or beside the defect"}], "unpaired_electrons_tried_in_either_method": [1], "starts": {"HSE06": 3, "r²SCAN": 14}, "largest_force_ev_per_angstrom": 0.021, "relaxed_positions_of_atoms_that_moved_over_0.15_angstrom": {"Al4": [6.67, 10.91, 10.22], "Al5": [8.11, 6.9, 2.5], "Al8": [6.09, 8.72, 3.59], "Al10": [9.14, 0.62, 10.36], "Al26": [9.58, 5.39, 0.66], "Al28": [8.94, 2.66, 1.39], "Al35": [8.5, 10.2, 4.47], "Al37": [10.02, 7.75, 4.05], "Al46": [1.04, 0.97, 0.35], "N59": [6.72, 8.95, -0.05], "N69": [10.36, 9.96, 0.52], "N70": [7.66, 1.22, 0.95], "N75": [8.03, 3.46, 8.48], "N87": [9.03, 6.04, 3.89], "N93": [2.37, 1.05, 9.57], "N99": [8.04, 8.52, 3.67], "N104": [0.48, 4.97, 1.78], "N107": [9.61, 2.88, 3.23], "Au108": [7.6, 9.3, 1.76]}}, {"charge": "−2", "unpaired_electrons": 0, "carriers": "on or beside the defect", "lowest_of_the_charges_tried_at_fermi_levels": "above 1.12 eV", "formation_energy_in_r2scan_ev": 7.57, "correction_included_in_hse06_ev": 0.13, "bonds_of_the_added_Au": "N at 2.04, N at 2.11, Al at 2.44, Al at 2.55 Å", "unpaired_electrons_tried_in_either_method": [0, 2], "starts": {"HSE06": 1, "r²SCAN": 17}, "largest_force_ev_per_angstrom": 0.03, "relaxed_positions_of_atoms_that_moved_over_0.15_angstrom": {"Al4": [6.68, 10.91, 10.21], "Al5": [8.11, 6.9, 2.48], "Al8": [6.09, 8.7, 3.6], "Al10": [9.14, 0.63, 10.36], "Al26": [9.57, 5.39, 0.65], "Al28": [8.95, 2.66, 1.4], "Al35": [8.5, 10.21, 4.48], "Al37": [10.02, 7.73, 4.06], "Al46": [1.04, 0.97, 0.36], "Al48": [9.75, 3.35, 9.06], "N55": [8.37, 9.63, 6.29], "N59": [6.71, 8.94, -0.05], "N69": [10.36, 9.96, 0.52], "N70": [7.66, 1.21, 0.97], "N75": [7.97, 3.25, 8.61], "N80": [5.07, 0.47, 9.38], "N87": [9.03, 6.04, 3.85], "N93": [2.37, 1.05, 9.58], "N99": [8.04, 8.53, 3.67], "N101": [8.15, 0.11, 8.93], "N104": [0.48, 4.97, 1.77], "N107": [9.61, 2.88, 3.25], "Au108": [7.59, 9.29, 1.76]}}]}